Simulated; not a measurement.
{"formula": "Ba3Ca", "space_group": "P2/m", "property": "magnetic moments under pressure", "method": {"name": "r²SCAN, from cells of slightly less and more volume with the shape and atoms relaxed, at 0 K", "program": "dft", "known_error": "In our tests of r²SCAN on three strongly magnetic metals, the net moment's fall with pressure was within 12% of the measured one in two of them, but three times too small in YFe₂, and in 29 crystals whose d ln m/d ln V was 1 or more, another meta-GGA found no magnetic order in half, and typically differed by a factor of two in the rest."}, "caution": "Some of these results are doubtful; see the notes after them.", "values": {"log_moment_slope_with_log_volume": 0.47, "hydrostatic_bulk_modulus_GPa": 9.7}, "structure": {"cell": {"a": 4.245, "b": 6.843, "c": 8.298, "beta": 102}, "sites": [["Ba", "1a", 0, 0, 0], ["Ba", "2n", 0.2308, 0.5, 0.7432], ["Ca", "1g", 0.5, 0, 0.5]], "relaxed_in": "r²SCAN", "starting_structure": "a calculated one from the Alexandria database"}, "ground_state": {"method": "r²SCAN", "program": "dft", "energy_above_hull_meV_per_atom": 6, "magnetic_order": "antiferromagnetic"}, "notes_on_the_results": {"notes": ["With 2% less and more volume (steps of 0.02 in ln V), and the shape and atoms relaxed, in the same magnetic order, the pressure changes by +0.20 and −0.19 GPa, which is a bulk modulus of 9.7 GPa. Each 1% of volume changes a by 0.34%, b by 0.30% and c by 0.38%, and the angles too.", "The integral of the spin density's size, which is 0.54 μB per atom, changes by −1.05% when squeezed and by +0.84% when stretched, so d ln m/d ln V is 0.47.", "Its elastic constants didn't settle whether the structure is mechanically stable, and these results are for it with its symmetry kept.", "The remaining notes are on the crystal's structure and ground state.", "Only some starts reach its moments, and DFT often gives such a metal moments that the real one lacks, so this one's may not be real."]}, "run_times": {"this_property": ["r²SCAN relaxation in a fixed cell, 7 runs (8 atoms, 180 k-points, spin-polarised): from 28 s (1 step) to 87 s (2 steps) on 16 vCPUs, summing to 6.2 min."]}}